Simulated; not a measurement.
{"material": "amorphous Sc₀.₇Mg₀.₃O₁.₃₅ on 4H-SiC", "family": "amorphous insulators on GaN and silicon carbide", "design": {"channel": "4H-SiC", "host": "Sc", "guest": "Mg", "share": 0.3, "nitrogen": 0}, "what": "one cell of amorphous Sc₀.₇Mg₀.₃O₁.₃₅", "formula": "Mg14Sc34O65", "method": "Quenched from the melt with the learned potential PET-MAD, which also gave the vibrations, and relaxed with its cell in r²SCAN (our DFT code). The gap with vibrations is from one snapshot, so its difference from the gap at rest is noisy. A gap is at Γ. It passes over one filled level for every 20 anions, and up to as many empty ones that are spread over fewer than ten atoms. Our DFT code is version 0.2.0, and VASP is version 6.6.1, in our patched build r10. PET-MAD gives forces in two ways, as the gradient of its energy and by a quicker direct prediction, which needn't agree with it. This cell was quenched with the gradient, and the glasses in the method's own check against measurements with the direct forces. The optical permittivity is from r²SCAN in VASP.", "check_against_measurements": {"summary": "Barriers for holes were compared with 18 photoemission values from three groups, mostly of simple oxides on GaN. A change of insulator within one group's values was 0.63 eV off, against 1.03 eV for predicting no change, but among the metal oxides alone it was hardly better than predicting no change. Barriers for electrons failed the same check (1.6 eV off, no better than no change), and oxynitrides, the interface's own dipole and the other properties are unchecked.", "properties": {"barrier for holes": {"bar": "missed, with an error in a change of 0.63 eV, where 0.5 was allowed and predicting no change gives 1.03", "least_change_taken_as_resolved": "0.65 eV"}}, "failed": {"barrier for electrons": "an error in a change of 1.63 eV, against a bar of 0.50 and 1.60 for predicting no change"}}, "known_limit": "Against 12 measured cases on GaN and SiC, ten of this method's conduction edges were within about 0.8 eV, as often high as low. MgO's was about 3 eV too low, and that of an oxide of Al and Ti 1.5 eV too high. So a change in the barrier for electrons between insulators was no better than predicting none.", "caveats": ["By our own rule, a cell is partly crystallised if its cations' strongest Bragg peak is over half a perfect crystal's. Glassy ones have 0.15 to 0.4 of it, and some lie between.", "The hybrid's gaps of these glasses can miss those of real films by about 2 eV either way. Silica's is 9.9 eV against a measured 8.9 (Afanas'ev and Stesmans, 2000), and MgO's barriers on GaN are 2.3 eV for holes and 0.1 for electrons, against a measured 1.2 and 2.8 (Supardan and colleagues, 2019)."], "quench_ps": 14.4, "partly_crystallised": false, "density_g_cm3": 3.491, "optical_permittivity_zz": 3.883, "gap_ev": {"r2scan": 4.466, "hse06": 5.556, "dielectric_dependent_pbe0": 6.367, "dielectric_dependent_pbe0_with_vibrations": 6.066}, "cations": {"Mg": {"anions_around": 4.714, "median_bond_angstrom": 2.014}, "Sc": {"anions_around": 5.735, "median_bond_angstrom": 2.103}}, "largest_force_left_ev_angstrom": 0.031, "structure_from_learned_potential": {"lattice_angstrom": [[11.178, 0.0, 0.0], [0.0, 11.178, 0.0], [0.0, 0.0, 11.178]], "sites_fractional": [["Sc", 0.949, 0.8488, 0.2851], ["Mg", 0.177, 0.778, 0.156], ["Mg", 0.9298, 0.2118, 0.6366], ["Mg", 0.2131, 0.1802, 0.1569], ["Sc", 0.9785, 0.3272, 0.1067], ["O", 0.4438, 0.5775, 0.7035], ["O", 0.8545, 0.9971, 0.2266], ["O", 0.6217, 0.1758, 0.901], ["Sc", 0.2991, 0.0103, 0.9325], ["Sc", 0.516, 0.7187, 0.7903], ["O", 0.5116, 0.8147, 0.6316], ["O", 0.9277, 0.8097, 0.7689], ["Sc", 0.0315, 0.1553, 0.8873], ["O", 0.1946, 0.6043, 0.1127], ["O", 0.0146, 0.4827, 0.4233], ["O", 0.8819, 0.773, 0.4748], ["O", 0.6938, 0.6856, 0.8062], ["O", 0.4715, 0.5545, 0.2255], ["O", 0.6035, 0.7832, 0.4111], ["Mg", 0.7456, 0.6863, 0.3969], ["O", 0.6314, 0.4386, 0.8012], ["Sc", 0.5192, 0.6624, 0.5227], ["Mg", 0.9975, 0.4452, 0.7078], ["Mg", 0.8995, 0.994, 0.0562], ["Sc", 0.2324, 0.7992, 0.4308], ["O", 0.6956, 0.6103, 0.5606], ["Sc", 0.3318, 0.4789, 0.1432], ["O", 0.3397, 0.299, 0.1184], ["O", 0.745, 0.5339, 0.3033], ["Mg", 0.2742, 0.3026, 0.9512], ["O", 0.0796, 0.2485, 0.2435], ["Sc", 0.5907, 0.0106, 0.9867], ["Sc", 0.3791, 0.1022, 0.4315], ["O", 0.4965, 0.2444, 0.3719], ["O", 0.9059, 0.6146, 0.9743], ["O", 0.8387, 0.2735, 0.2347], ["O", 0.0871, 0.7188, 0.3358], ["Sc", 0.8404, 0.971, 0.793], ["O", 0.6424, 0.0953, 0.1448], ["Sc", 0.8648, 0.4069, 0.351], ["O", 0.9252, 0.1685, 0.0349], ["Sc", 0.7456, 0.5437, 0.9075], ["O", 0.2381, 0.448, 0.3009], ["Sc", 0.6777, 0.4358, 0.6096], ["Sc", 0.1429, 0.5314, 0.9415], ["O", 0.2721, 0.961, 0.5093], ["O", 0.0087, 0.8312, 0.1148], ["O", 0.1383, 0.751, 0.5956], ["O", 0.0961, 0.3609, 0.9771], ["Sc", 0.2331, 0.325, 0.6707], ["Sc", 0.5445, 0.6862, 0.1182], ["O", 0.7168, 0.347, 0.4465], ["O", 0.3311, 0.7727, 0.7688], ["O", 0.165, 0.4947, 0.7609], ["O", 0.3229, 0.4775, 0.9525], ["O", 0.5137, 0.9974, 0.3465], ["Sc", 0.1348, 0.3358, 0.4102], ["Sc", 0.3646, 0.9288, 0.6779], ["O", 0.4662, 0.6892, 0.9622], ["O", 0.3366, 0.6671, 0.4935], ["O", 0.6291, 0.2492, 0.6519], ["O", 0.5609, 0.8673, 0.1347], ["O", 0.8394, 0.3684, 0.6782], ["O", 0.3041, 0.8136, 0.273], ["O", 0.8635, 0.1514, 0.789], ["Sc", 0.6777, 0.9496, 0.2578], ["Sc", 0.3979, 0.9392, 0.1969], ["O", 0.28, 0.8741, 0.0439], ["Mg", 0.874, 0.9494, 0.5187], ["Sc", 0.745, 0.2843, 0.8178], ["Sc", 0.1127, 0.0694, 0.5175], ["O", 0.7573, 0.9466, 0.9504], ["O", 0.228, 0.447, 0.5458], ["O", 0.5129, 0.4858, 0.4698], ["O", 0.9906, 0.2208, 0.468], ["O", 0.2235, 0.9963, 0.7622], ["O", 0.194, 0.1451, 0.981], ["Mg", 0.9398, 0.1357, 0.3091], ["Sc", 0.5896, 0.43, 0.3159], ["Sc", 0.4761, 0.1964, 0.1878], ["Sc", 0.7301, 0.2459, 0.0928], ["O", 0.7924, 0.7648, 0.2413], ["O", 0.0014, 0.9754, 0.902], ["O", 0.9553, 0.4879, 0.1941], ["Sc", 0.6331, 0.1908, 0.4785], ["O", 0.681, 0.5929, 0.0624], ["O", 0.8022, 0.3688, 0.9706], ["O", 0.5918, 0.3323, 0.1611], ["O", 0.1345, 0.7087, 0.8923], ["O", 0.2388, 0.2098, 0.5117], ["O", 0.9904, 0.0175, 0.6349], ["Sc", 0.262, 0.628, 0.6692], ["Mg", 0.3003, 0.738, 0.9384], ["Mg", 0.1018, 0.5554, 0.2638], ["Sc", 0.6035, 0.9252, 0.522], ["O", 0.3735, 0.2865, 0.7901], ["O", 0.0211, 0.9822, 0.3927], ["O", 0.7339, 0.0418, 0.4415], ["O", 0.0744, 0.2685, 0.7248], ["O", 0.9322, 0.5952, 0.6526], ["O", 0.3136, 0.0934, 0.2663], ["Mg", 0.454, 0.4514, 0.8286], ["Mg", 0.3439, 0.5022, 0.4281], ["O", 0.7467, 0.9066, 0.6426], ["O", 0.4891, 0.068, 0.5866], ["Mg", 0.0869, 0.8841, 0.7274], ["Sc", 0.8329, 0.6144, 0.1498], ["Sc", 0.9816, 0.774, 0.9384], ["Sc", 0.5081, 0.1624, 0.7556], ["Sc", 0.8031, 0.7223, 0.6685], ["Sc", 0.0126, 0.651, 0.5088], ["O", 0.464, 0.9964, 0.8296], ["O", 0.4258, 0.0672, 0.0585]]}, "structure_after_r2scan": {"lattice_angstrom": [[11.233, 0.159, -0.13], [0.159, 11.136, 0.141], [-0.13, 0.141, 11.067]], "sites_fractional": [["Sc", 0.9501, 0.8473, 0.2915], ["Mg", 0.1775, 0.7825, 0.1512], ["Mg", 0.9253, 0.2131, 0.634], ["Mg", 0.2102, 0.1879, 0.1515], ["Sc", 0.9719, 0.3317, 0.0998], ["O", 0.4475, 0.5738, 0.7003], ["O", 0.8563, 0.9986, 0.2322], ["O", 0.6223, 0.1735, 0.9002], ["Sc", 0.3022, 0.0128, 0.9297], ["Sc", 0.5164, 0.7129, 0.7879], ["O", 0.5106, 0.8138, 0.628], ["O", 0.9253, 0.8089, 0.7695], ["Sc", 0.0324, 0.1459, 0.8844], ["O", 0.1921, 0.6089, 0.1095], ["O", 0.0164, 0.4783, 0.4315], ["O", 0.881, 0.7735, 0.476], ["O", 0.6949, 0.6851, 0.8078], ["O", 0.4709, 0.5567, 0.2234], ["O", 0.6048, 0.7883, 0.4055], ["Mg", 0.7464, 0.6854, 0.3988], ["O", 0.632, 0.4403, 0.8052], ["Sc", 0.5181, 0.6681, 0.5144], ["Mg", 0.9929, 0.4396, 0.7102], ["Mg", 0.9028, 0.9924, 0.0599], ["Sc", 0.2232, 0.8046, 0.4311], ["O", 0.6937, 0.6132, 0.5618], ["Sc", 0.3309, 0.4817, 0.1405], ["O", 0.3391, 0.3018, 0.1148], ["O", 0.7472, 0.5331, 0.3072], ["Mg", 0.2703, 0.3099, 0.9474], ["O", 0.0809, 0.2516, 0.2445], ["Sc", 0.5925, 0.0059, 0.9884], ["Sc", 0.3744, 0.1051, 0.4295], ["O", 0.4904, 0.2483, 0.3712], ["O", 0.9122, 0.6101, 0.9777], ["O", 0.8394, 0.2738, 0.2331], ["O", 0.0851, 0.7144, 0.3393], ["Sc", 0.8411, 0.9722, 0.7904], ["O", 0.6426, 0.0934, 0.1447], ["Sc", 0.8688, 0.3978, 0.3581], ["O", 0.9394, 0.1636, 0.039], ["Sc", 0.7505, 0.5413, 0.9098], ["O", 0.2401, 0.4468, 0.2995], ["Sc", 0.6684, 0.4384, 0.6069], ["Sc", 0.1372, 0.5395, 0.9363], ["O", 0.2745, 0.9623, 0.5098], ["O", 0.0066, 0.8325, 0.118], ["O", 0.1378, 0.7472, 0.5962], ["O", 0.0964, 0.3714, 0.981], ["Sc", 0.2309, 0.325, 0.6715], ["Sc", 0.549, 0.6858, 0.1179], ["O", 0.7163, 0.3422, 0.4465], ["O", 0.3314, 0.7693, 0.7637], ["O", 0.1614, 0.4929, 0.7576], ["O", 0.3202, 0.4862, 0.9481], ["O", 0.5116, 0.0025, 0.3427], ["Sc", 0.1361, 0.3339, 0.4062], ["Sc", 0.3647, 0.9287, 0.677], ["O", 0.4686, 0.6866, 0.9616], ["O", 0.3361, 0.6684, 0.4876], ["O", 0.624, 0.2525, 0.6536], ["O", 0.5618, 0.8669, 0.1347], ["O", 0.8342, 0.3697, 0.6775], ["O", 0.2962, 0.8212, 0.2743], ["O", 0.8631, 0.1522, 0.7903], ["Sc", 0.6795, 0.9474, 0.2615], ["Sc", 0.3972, 0.9397, 0.1979], ["O", 0.2839, 0.8728, 0.0396], ["Mg", 0.873, 0.9499, 0.5201], ["Sc", 0.7426, 0.2838, 0.8171], ["Sc", 0.1133, 0.0671, 0.5327], ["O", 0.7623, 0.9445, 0.9529], ["O", 0.2401, 0.4509, 0.548], ["O", 0.5193, 0.4876, 0.469], ["O", 0.9871, 0.2236, 0.465], ["O", 0.2189, 0.996, 0.7565], ["O", 0.1966, 0.1495, 0.9745], ["Mg", 0.9476, 0.1352, 0.306], ["Sc", 0.5942, 0.4306, 0.3126], ["Sc", 0.4755, 0.1944, 0.1873], ["Sc", 0.7276, 0.2432, 0.0957], ["O", 0.7938, 0.7663, 0.2429], ["O", 0.0024, 0.9697, 0.9037], ["O", 0.956, 0.4851, 0.2012], ["Sc", 0.6281, 0.1914, 0.48], ["O", 0.6859, 0.5907, 0.064], ["O", 0.8068, 0.3637, 0.9739], ["O", 0.59, 0.3311, 0.1599], ["O", 0.1313, 0.721, 0.8859], ["O", 0.2361, 0.2093, 0.5147], ["O", 0.9823, 0.0201, 0.639], ["Sc", 0.2671, 0.6193, 0.6614], ["Mg", 0.3011, 0.7348, 0.9355], ["Mg", 0.1026, 0.5564, 0.2618], ["Sc", 0.6013, 0.9274, 0.521], ["O", 0.3731, 0.2886, 0.7919], ["O", 0.0308, 0.9757, 0.4012], ["O", 0.729, 0.0411, 0.4396], ["O", 0.0722, 0.2668, 0.7219], ["O", 0.9314, 0.5947, 0.6574], ["O", 0.3112, 0.095, 0.262], ["Mg", 0.4558, 0.4499, 0.8322], ["Mg", 0.349, 0.501, 0.4253], ["O", 0.7443, 0.9083, 0.6425], ["O", 0.4899, 0.0703, 0.5849], ["Mg", 0.0949, 0.8629, 0.7408], ["Sc", 0.8353, 0.6147, 0.155], ["Sc", 0.9752, 0.7756, 0.9422], ["Sc", 0.507, 0.1631, 0.7551], ["Sc", 0.8018, 0.7229, 0.6698], ["Sc", 0.0131, 0.6468, 0.513], ["O", 0.4633, 0.9957, 0.8285], ["O", 0.4272, 0.0674, 0.0567]]}, "run_times": ["r²SCAN and HSE06 on the channel's crystal in our DFT code (8 atoms): 8 s on 16 vCPUs (Intel Xeon).", "melt and quench of the insulator on the channel with PET-MAD, 10 runs (281 atoms): 958 to 2,313 s each on 16 vCPUs (AMD EPYC, Intel Xeon).", "r²SCAN relaxation of the stack in our DFT code, 10 runs (377 atoms): 169 to 602 s each on 16 vCPUs (AMD EPYC, Intel Xeon).", "melt, quench and vibrations of the glass with PET-MAD, on its energy's gradient, 6 runs (113 atoms): 3,272 to 5,153 s each on 4 vCPUs (AMD EPYC, Intel Xeon).", "r²SCAN relaxation of the glass in our DFT code, 6 runs (113 atoms): 91 to 219 s each on 16 vCPUs (AMD EPYC).", "levels of the glass in our DFT code, once with HSE06 and twice with dielectric-dependent PBE0, 6 runs (113 atoms): 243 to 772 s each on 16 vCPUs (AMD EPYC, Intel Xeon)."]}